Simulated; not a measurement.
{"formula": "LiTiO2", "space_group": "P-1", "property": "electric field gradients and quadrupole couplings", "method": {"name": "r²SCAN+U (U = 1.4 eV on Ti)", "program": "dft", "known_error": "In our tests on 74 crystals, none a known magnet or with a U, 83 quadrupole couplings lay typically 10% from the measured ones, but small ones can be far off, and in four salts with nearly degenerate d orbitals Fe's Mössbauer splittings were mostly 1.6 to 3 times too large."}, "notes": ["The gradients are for atoms at rest. Vzz is the tensor's principal value of largest size. A coupling is the size of eQVzz/h, for the isotope's tabulated quadrupole moment Q (Stone, IAEA, INDC(NDS)-0833, 2021). A site's number counts its element's sites in the structure's order.", "The gradients are those of the magnetic state, whose order, uneven filling of the orbitals or slight distortion can give a site a gradient or an asymmetry that the structure's symmetry forbids. Where it makes a site's atoms differ, the largest is given. An NQR line leaves out the hyperfine field of that order, which would split it.", "The remaining notes are on the crystal's structure and ground state.", "r²SCAN+U can choose the wrong magnetic order, or give one to a crystal that really has none.", "A U can give moments to a compound with one d electron that really has none, as it does the metal SrVO₃, and VO₂, whose ions really pair.", "With a U, an order of the d orbitals can distort a crystal far more than it really does."], "caution": "Some of these results are doubtful; see the notes after them.", "values": {"sites": {"Li1": {"Vzz_1e21_V_per_m2": 0.077, "asymmetry": 0.57, "isotope": "7Li", "quadrupole_coupling_size_MHz": 0.075, "highest_NQR_line_MHz": 0.039}, "Li2": {"Vzz_1e21_V_per_m2": -0.065, "asymmetry": 0.86, "isotope": "7Li", "quadrupole_coupling_size_MHz": 0.063, "highest_NQR_line_MHz": 0.035}, "Li3": {"Vzz_1e21_V_per_m2": 0.058, "asymmetry": 0.88, "isotope": "7Li", "quadrupole_coupling_size_MHz": 0.056, "highest_NQR_line_MHz": 0.032}, "Li4": {"Vzz_1e21_V_per_m2": 0.053, "asymmetry": 0.95, "isotope": "7Li", "quadrupole_coupling_size_MHz": 0.051, "highest_NQR_line_MHz": 0.029}, "Ti1": {"Vzz_1e21_V_per_m2": 4.09, "asymmetry": 0.16, "Vzz_axis": "at 18° to its shortest bond (to O)", "isotope": "49Ti", "quadrupole_coupling_size_MHz": 24.4, "highest_NQR_line_MHz": 5.22}, "Ti2": {"Vzz_1e21_V_per_m2": 5.52, "asymmetry": 0.27, "Vzz_axis": "at 35° to its shortest bond (to O)", "isotope": "49Ti", "quadrupole_coupling_size_MHz": 33.0, "highest_NQR_line_MHz": 7.01}, "Ti3": {"Vzz_1e21_V_per_m2": 3.67, "asymmetry": 0.17, "Vzz_axis": "at 15° to its shortest bond (to O)", "isotope": "49Ti", "quadrupole_coupling_size_MHz": 21.9, "highest_NQR_line_MHz": 4.69}, "Ti4": {"Vzz_1e21_V_per_m2": 5.03, "asymmetry": 0.33, "Vzz_axis": "at 27° to its shortest bond (to O)", "isotope": "49Ti", "quadrupole_coupling_size_MHz": 30.0, "highest_NQR_line_MHz": 6.37}, "O1": {"Vzz_1e21_V_per_m2": 1.23, "asymmetry": 0.55, "isotope": "17O", "quadrupole_coupling_size_MHz": 0.763, "highest_NQR_line_MHz": 0.218}, "O2": {"Vzz_1e21_V_per_m2": 0.96, "asymmetry": 0.62, "isotope": "17O", "quadrupole_coupling_size_MHz": 0.595, "highest_NQR_line_MHz": 0.168}, "O3": {"Vzz_1e21_V_per_m2": -1.06, "asymmetry": 0.57, "isotope": "17O", "quadrupole_coupling_size_MHz": 0.659, "highest_NQR_line_MHz": 0.187}, "O4": {"Vzz_1e21_V_per_m2": -1.13, "asymmetry": 0.68, "isotope": "17O", "quadrupole_coupling_size_MHz": 0.702, "highest_NQR_line_MHz": 0.196}}}, "structure": {"cell": {"a": 5.967, "b": 5.972, "c": 5.989, "alpha": 90.05, "beta": 119.78, "gamma": 119.75}, "sites": [["Li", "1a", 0, 0, 0], ["Li", "1b", 0, 0, 0.5], ["Li", "1d", 0.5, 0, 0], ["Li", "1e", 0.5, 0.5, 0], ["Ti", "1c", 0, 0.5, 0], ["Ti", "1f", 0.5, 0, 0.5], ["Ti", "1g", 0, 0.5, 0.5], ["Ti", "1h", 0.5, 0.5, 0.5], ["O", "2i", 0.0051, 0.2691, 0.2418], ["O", "2i", 0.0093, 0.7362, 0.265], ["O", "2i", 0.494, 0.7564, 0.2624], ["O", "2i", 0.4946, 0.7386, 0.7313]], "relaxed_in": "r²SCAN+U (U = 1.4 eV on Ti)", "starting_structure": "a calculated one from the Materials Project"}, "ground_state": {"method": "r²SCAN+U", "program": "dft", "energy_above_hull_meV_per_atom": 23, "magnetic_order": "ferrimagnetic"}, "notes_on_the_results": {"notes": ["Where the asymmetry is near 1, Vzz's sign and axis say little.", "The remaining notes are on the crystal's structure and ground state.", "The crystal's structure is within 0.1 Å of space group I4_1/a.", "The crystal's relaxation began in space group Fd-3m with 16 atoms in the primitive cell, and didn't keep that symmetry.", "The crystal lies 23 meV per atom above another structure of this formula, one from the Materials Project in space group C2/c.", "Against the structure on which the magnetic orders were first compared, the lowest one's relaxation strains the crystal by up to 1.2% and shifts atoms by up to 0.08 Å.", "The electrons with a U may settle in several states, and this is the lowest that a search found in this cell."]}, "run_times": {"this_property": ["r²SCAN+U single point with electric field gradients (16 atoms, 300 k-points, spin-polarised): 42 s on 16 vCPUs (AMD EPYC)."]}}